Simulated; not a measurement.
{"material": "amorphous SiO₂/largely crystalline HfO₂ with an oxide layer of 50% Gd and 50% La", "family": "dipole layers between amorphous silica and largely crystalline hafnia", "design": {"dopant": "La", "codopant": "Gd", "share": 50}, "added_cations_1e14_per_cm2": {"Gd": 3.63, "La": 3.63}, "method": "Learned potentials made this structure. NEP89 quenched the two films, and PET-MAD relaxed them, and then, with every mass set to 25 u, melted the middle of the stack at 5000 K, held it at 3200 K for 4.5 ps, cooled it to 1400 K in 9 ps and then to 100 K, and relaxed it. r²SCAN in VASP at 420 eV (PAW, Γ point, dipole correction) then relaxed it for up to 12 steps, towards 0.12 eV/Å. Atoms tagged 0 stayed where the potentials put them, and those tagged 2 moved as one body. A threshold shift is the vacuum step of a blank, which is the same stack with a layer of HfO₂, less this stack's. The learned potential is poor for open 4f shells, so it melted Y in place of Gd, and only the DFT relaxation tells the two apart. There Gd is trivalent, with its 4f electrons held in the core, so their levels are left out of the gap. Our DFT code has no PAW file of Eu, Gd or Yb with 4f in the core, so VASP calculated these cells. The undoped ones are our DFT code's.", "check_against_measurements": "This method missed its check: for six elements, differences between mean shifts were 0.32 V off, where 0.25 was allowed and predicting no change gives 0.44. That supports a large change's direction, and not its size. The other quantities are unchecked. Measured with Gd alone, in other stacks: about −0.35 V from a cap of unknown dose, though +0.11 V without the gate's silicon overlayer (Caraveo-Frescas et al., Applied Physics Letters, 2012).", "limits": "There is no silicon channel, gate metal or fixed charge, and the layer was put at the interface by hand. The potentials have no explicit long-range electrostatics. PET-MAD's energies favour large dipoles more than r²SCAN's do, so it probably exaggerates differences between layers. The slab's free faces can set its gap. The melt's height is fixed by an assumed volume for each oxide, which the added thickness mostly repeats.", "note": "This is one small glass. Its step scatters from glass to glass by 0.6 to 1.2 V, depending on the layer, so only the mean of many is a prediction. A state's shares are of its weight inside VASP's PAW spheres, and another division would give other shares.", "zero_of_the_shifts": "The blank only adds HfO₂ to HfO₂, which should shift nothing, yet its vacuum step lies 0.26 ± 0.05 V from that of the stack with no layer, for an unknown cause. So the zero of these shifts is unsure by about that much, and those from the blank were mostly more negative than the measured ones.", "threshold_shift_of_all_cells_V": {"mean": -0.617, "standard_error": 0.077, "cells": 128, "mean_from_the_stack_with_no_layer": -0.352}, "r2SCAN": {"vacuum_step_hafnia_less_silica_eV": 0.098, "slab_gap_eV": 3.539, "highest_filled_state_shares": {"O": 0.93, "Si": 0.0, "Hf": 0.07, "La": 0.0, "Gd": 0.0}, "lowest_empty_state_shares": {"O": 0.31, "Si": 0.09, "Hf": 0.12, "La": 0.36, "Gd": 0.12}, "threshold_shift_V": -1.716, "largest_force_left_eV_per_angstrom": 0.279, "dopants": {"Gd": {"effective_coordination_number": 5.2, "oxygen_bond_angstrom": 2.3, "share_of_its_oxygens_on_Si": 0.19, "share_of_its_oxygens_on_Hf": 0.76}, "La": {"effective_coordination_number": 4.6, "oxygen_bond_angstrom": 2.367, "share_of_its_oxygens_on_Si": 0.41, "share_of_its_oxygens_on_Hf": 0.53}}, "Si_O_Si_bridges": 44, "oxygens_on_one_Si": 8, "O_O_bonds": 0}, "structure_from_the_learned_potentials": {"cell_angstrom": [10.5, 10.5, 29.0], "elements": "O O O O Si O Si O O O O O Si O O Si Si Si O Si Si O O O Si O Si O O Si O O O Si O O O O O Si Si O O Si O O O O O Si Si O O O O O O Si Si O Si O O O Si Si O O Si O O Si O O Hf Hf O O O O O O O O O Hf Hf O Hf O Hf Hf Hf Hf O O Hf O Hf O O O O O O O O Hf Hf O Hf Hf Hf O O O Hf O O O O O O Hf O Hf O O O O O O Hf Hf O O O Hf O O O O Hf Hf O O O La Gd Gd Gd O O Gd La O O La O O O O O La", "tags": "10110000110111101011100100001110110111110001000101110100000011100101001011211212112221121211122221221211121222221122222121121111121221211112221211111111111111111111", "positions_angstrom": [[4.146, 7.722, 10.2], [8.443, 6.073, 7.608], [5.284, 5.4, 9.831], [4.931, 10.039, 11.443], [9.724, 2.888, 8.089], [2.887, 0.908, 7.793], [4.263, 3.494, 6.761], [10.034, 6.24, 5.598], [1.024, 9.335, 9.736], [1.174, 0.572, 11.867], [4.219, 4.968, 6.094], [9.945, 6.807, 9.933], [3.687, 1.738, 8.957], [4.984, 7.781, 12.733], [0.646, 5.727, 11.854], [7.697, 0.242, 5.619], [2.286, 1.857, 11.825], [8.454, 5.959, 5.974], [7.156, 0.974, 11.171], [2.058, 4.918, 11.589], [6.258, 4.513, 13.868], [3.634, 6.554, 7.956], [2.22, 6.694, 5.792], [8.828, 2.638, 12.073], [1.938, 1.7, 6.707], [7.77, 4.581, 5.384], [6.352, 8.117, 5.878], [4.83, 7.526, 5.734], [7.9, 5.522, 10.139], [5.908, 0.219, 10.381], [6.84, 3.282, 10.299], [3.028, 2.708, 6.005], [8.928, 8.896, 8.824], [9.093, 5.689, 9.047], [8.655, 2.882, 6.901], [9.055, 2.063, 9.385], [3.016, 5.321, 12.781], [3.362, 1.809, 12.986], [2.853, 1.722, 10.312], [8.086, 2.303, 10.686], [7.491, 9.409, 8.262], [9.236, 10.458, 5.175], [0.541, 7.594, 7.692], [1.307, 9.539, 11.309], [6.641, 9.567, 5.146], [3.904, 3.24, 8.353], [10.012, 4.357, 8.724], [6.646, 9.564, 9.592], [6.643, 8.289, 7.461], [3.934, 6.267, 9.527], [6.531, 4.829, 10.662], [2.665, 8.925, 11.896], [7.672, 0.173, 7.253], [9.028, 6.75, 12.698], [0.144, 10.117, 7.46], [0.609, 8.67, 5.291], [5.844, 3.1, 6.59], [0.024, 8.908, 8.54], [0.727, 7.261, 6.092], [7.322, 1.73, 5.066], [10.125, 6.982, 11.558], [1.545, 3.355, 11.761], [2.686, 5.417, 10.175], [1.306, 0.767, 5.535], [0.179, 10.134, 5.83], [4.226, 8.554, 11.596], [0.671, 2.4, 7.508], [6.362, 4.98, 12.285], [3.73, 6.478, 6.358], [7.495, 7.1, 5.332], [5.148, 1.134, 9.304], [7.357, 3.101, 5.973], [2.194, 1.799, 19.445], [8.182, 1.907, 17.382], [7.42, 7.105, 23.506], [4.019, 5.274, 18.363], [7.293, 5.437, 14.758], [8.567, 1.855, 23.933], [4.692, 1.797, 20.236], [8.894, 3.606, 22.12], [10.073, 2.079, 20.283], [9.958, 7.908, 19.591], [3.317, 5.351, 23.931], [0.92, 3.602, 21.928], [0.88, 8.854, 23.886], [0.557, 5.189, 16.757], [8.597, 1.155, 19.212], [8.569, 8.853, 23.934], [6.016, 3.36, 19.806], [6.168, 3.607, 21.921], [10.483, 8.919, 17.847], [7.554, 10.344, 16.457], [1.314, 6.997, 19.833], [7.42, 3.605, 23.507], [3.323, 8.858, 23.93], [6.127, 8.856, 23.875], [4.759, 8.857, 22.4], [2.283, 5.198, 19.469], [10.011, 8.855, 22.411], [3.322, 1.855, 23.93], [5.376, 3.838, 17.792], [3.639, 3.605, 22.113], [7.38, 10.124, 18.537], [9.151, 5.804, 17.355], [1.972, 8.869, 19.196], [3.643, 7.106, 22.12], [6.236, 0.797, 15.304], [4.759, 1.857, 22.4], [7.422, 0.104, 23.507], [0.878, 1.856, 23.888], [10.01, 1.856, 22.412], [2.172, 3.604, 23.51], [3.426, 0.244, 19.747], [10.25, 0.318, 18.162], [8.892, 7.108, 22.115], [6.122, 5.356, 23.878], [2.172, 7.105, 23.511], [6.169, 7.104, 21.919], [0.921, 7.108, 21.927], [7.666, 4.424, 19.039], [3.642, 0.108, 22.113], [1.1, 6.959, 17.705], [2.751, 4.94, 16.622], [2.177, 0.104, 23.512], [0.474, 3.538, 17.914], [8.632, 6.162, 19.246], [0.938, 5.788, 14.831], [7.33, 2.005, 20.295], [4.882, 5.048, 20.177], [0.875, 5.359, 23.879], [4.401, 7.174, 18.092], [8.565, 5.358, 23.93], [4.756, 5.354, 22.402], [3.016, 5.744, 14.738], [6.126, 1.858, 23.874], [4.686, 9.113, 20.284], [10.293, 5.393, 20.252], [1.089, 3.328, 19.818], [7.091, 7.31, 19.179], [8.895, 0.105, 22.121], [0.921, 0.104, 21.931], [6.17, 0.104, 21.921], [5.844, 8.696, 18.699], [10.006, 5.358, 22.406], [3.69, 7.474, 15.221], [8.976, 8.745, 16.541], [7.737, 9.332, 14.096], [9.499, 4.546, 13.507], [7.606, 1.046, 13.58], [0.174, 1.768, 16.472], [3.032, 8.596, 17.021], [2.128, 1.816, 15.736], [1.108, 9.298, 16.196], [7.736, 4.046, 16.844], [4.122, 2.127, 15.18], [9.231, 0.676, 15.072], [4.133, 10.226, 17.973], [6.195, 7.707, 14.598], [9.731, 3.795, 15.635], [4.801, 4.614, 14.584], [6.856, 3.044, 14.076], [0.162, 8.515, 11.949], [6.144, 8.852, 16.617], [9.999, 8.918, 14.477]]}, "structure_after_r2SCAN": {"cell_angstrom": [10.5, 10.5, 29.0], "elements": "O O O O Si O Si O O O O O Si O O Si Si Si O Si Si O O O Si O Si O O Si O O O Si O O O O O Si Si O O Si O O O O O Si Si O O O O O O Si Si O Si O O O Si Si O O Si O O Si O O Hf Hf O O O O O O O O O Hf Hf O Hf O Hf Hf Hf Hf O O Hf O Hf O O O O O O O O Hf Hf O Hf Hf Hf O O O Hf O O O O O O Hf O Hf O O O O O O Hf Hf O O O Hf O O O O Hf Hf O O O La Gd Gd Gd O O Gd La O O La O O O O O La", "tags": "10110000110111101011100100001110110111110001000101110100000011100101001011211212112221121211122221221211121222221122222121121111121221211112221211111111111111111111", "positions_angstrom": [[4.022, 7.761, 10.153], [8.443, 6.073, 7.608], [5.245, 5.439, 9.814], [4.867, 10.042, 11.394], [9.724, 2.888, 8.089], [2.887, 0.908, 7.793], [4.263, 3.494, 6.761], [10.034, 6.24, 5.598], [1.034, 9.328, 9.721], [1.136, 0.614, 11.786], [4.219, 4.968, 6.094], [9.887, 6.84, 9.882], [3.689, 1.735, 8.958], [4.943, 7.724, 12.622], [0.596, 5.767, 11.768], [7.697, 0.242, 5.619], [2.22, 1.914, 11.818], [8.454, 5.959, 5.974], [7.085, 0.967, 11.084], [1.961, 4.903, 11.468], [6.185, 4.432, 13.8], [3.634, 6.554, 7.956], [2.22, 6.694, 5.792], [8.686, 2.667, 12.002], [1.938, 1.7, 6.707], [7.77, 4.581, 5.384], [6.352, 8.117, 5.878], [4.83, 7.526, 5.734], [7.88, 5.467, 10.126], [5.859, 0.174, 10.32], [6.775, 3.248, 10.11], [3.028, 2.708, 6.005], [8.93, 8.918, 8.818], [9.073, 5.675, 9.045], [8.655, 2.882, 6.901], [9.043, 2.041, 9.353], [2.955, 5.225, 12.652], [3.161, 1.988, 13.083], [2.955, 1.743, 10.366], [8.007, 2.288, 10.604], [7.491, 9.409, 8.262], [9.236, 10.458, 5.175], [0.541, 7.594, 7.692], [1.27, 9.568, 11.303], [6.641, 9.567, 5.146], [3.904, 3.24, 8.353], [10.012, 4.357, 8.724], [6.64, 9.504, 9.596], [6.643, 8.289, 7.461], [3.882, 6.284, 9.522], [6.481, 4.773, 10.584], [2.609, 8.95, 11.922], [7.672, 0.173, 7.253], [8.964, 6.784, 12.624], [0.144, 10.117, 7.46], [0.609, 8.67, 5.291], [5.844, 3.1, 6.59], [0.024, 8.908, 8.54], [0.727, 7.261, 6.092], [7.322, 1.73, 5.066], [10.072, 7.013, 11.501], [1.398, 3.359, 11.581], [2.61, 5.416, 10.073], [1.306, 0.767, 5.535], [0.179, 10.134, 5.83], [4.152, 8.558, 11.565], [0.671, 2.4, 7.508], [6.296, 4.798, 12.199], [3.73, 6.478, 6.358], [7.495, 7.1, 5.332], [5.139, 1.056, 9.192], [7.357, 3.101, 5.973], [1.958, 1.538, 19.261], [8.045, 1.559, 17.263], [7.205, 6.831, 23.27], [3.791, 5.015, 18.164], [7.325, 5.316, 14.592], [8.353, 1.582, 23.698], [4.456, 1.53, 20.032], [8.679, 3.333, 21.885], [9.851, 1.81, 20.068], [9.722, 7.575, 19.379], [3.103, 5.078, 23.696], [0.705, 3.329, 21.692], [0.666, 8.581, 23.651], [0.389, 4.896, 16.58], [8.38, 0.788, 19.099], [8.354, 8.58, 23.698], [5.769, 3.073, 19.586], [5.954, 3.334, 21.686], [10.209, 8.576, 17.652], [7.28, 10.095, 16.336], [1.088, 6.715, 19.613], [7.205, 3.332, 23.272], [3.109, 8.585, 23.695], [5.913, 8.583, 23.64], [4.545, 8.584, 22.165], [2.052, 4.923, 19.222], [9.797, 8.582, 22.176], [3.108, 1.582, 23.694], [5.051, 3.492, 17.567], [3.424, 3.332, 21.877], [7.125, 9.81, 18.404], [8.995, 5.477, 17.188], [1.726, 8.585, 18.991], [3.429, 6.832, 21.885], [6.007, 0.74, 15.323], [4.544, 1.584, 22.165], [7.208, -0.17, 23.272], [0.664, 1.583, 23.653], [9.796, 1.583, 22.177], [1.958, 3.33, 23.275], [3.178, -0.011, 19.605], [10.022, -0.048, 18.06], [8.677, 6.835, 21.88], [5.908, 5.083, 23.642], [1.958, 6.832, 23.276], [5.955, 6.83, 21.684], [0.707, 6.835, 21.691], [7.378, 4.154, 18.784], [3.428, -0.166, 21.878], [0.894, 6.685, 17.487], [2.578, 4.59, 16.38], [1.963, -0.169, 23.277], [0.297, 3.243, 17.704], [8.389, 5.843, 19.036], [0.767, 5.578, 14.674], [7.11, 1.766, 20.051], [4.659, 4.783, 19.943], [0.66, 5.086, 23.644], [4.151, 6.91, 17.855], [8.351, 5.084, 23.695], [4.542, 5.081, 22.167], [2.841, 5.581, 14.594], [5.912, 1.585, 23.639], [4.419, 8.81, 20.088], [10.072, 5.086, 20.024], [0.847, 3.062, 19.619], [6.878, 7.018, 18.866], [8.681, -0.168, 21.886], [0.707, -0.169, 21.696], [5.956, -0.169, 21.686], [5.594, 8.413, 18.534], [9.792, 5.085, 22.171], [3.438, 7.331, 15.014], [8.665, 8.476, 16.402], [7.356, 9.216, 14.139], [9.441, 4.486, 13.388], [7.33, 0.928, 13.535], [0.063, 1.371, 16.375], [2.799, 8.489, 16.814], [2.105, 1.24, 15.821], [0.778, 9.036, 15.995], [7.614, 3.671, 16.605], [3.988, 2.079, 15.433], [9.024, 0.485, 14.883], [3.938, 10.033, 17.866], [5.935, 7.441, 14.588], [9.642, 3.513, 15.426], [4.777, 4.785, 14.522], [6.626, 2.939, 14.16], [0.092, 8.551, 11.888], [5.795, 8.692, 16.482], [9.664, 8.745, 14.329]]}, "run_times": ["melt and quench of 2 cells with the learned potential PET-MAD, 64 runs (164 atoms): 2,233 to 5,214 s each on 4 vCPUs (AMD EPYC, Intel Xeon).", "r²SCAN relaxation in VASP, 128 runs (164 atoms): 1,324 to 6,794 s each on 16 vCPUs (AMD EPYC, Intel Xeon).", "HSE06 single point in VASP, 4 runs (164 atoms): 1,535 to 2,508 s each on 16 vCPUs (AMD EPYC)."]}